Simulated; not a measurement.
{"formula": "Zr2Co2Ni", "space_group": "C2/c", "property": "Bader charges", "method": {"name": "r²SCAN, with Bader's analysis of the density", "program": "our DFT code", "known_error": "In our tests on over 100 crystals, our DFT code's and VASP's mean charges of an element differed by 0.01 e in the median, and by about 0.3 e at most, in perchlorates, where our DFT code's match a calculation with all the electrons."}, "notes": ["A Bader charge is not an oxidation state: in a salt it's usually smaller, and in an alloy it also counts how the atoms share the space.", "Our own script averages the atoms' charges, and gives any maximum of the density on a bond between two like atoms of a non-metal or metalloid to those atoms.", "Electrons between the atoms, as in an electride, count as an atom's unless the density has a maximum there.", "The remaining notes are on the crystal's structure and ground state.", "r²SCAN puts the magnetic metals Cr, Fe and Co too low in energy beside many of their compounds, so one that has been made can seem unstable, most of all where that element is among its competing phases.", "r²SCAN can give a metal moments that are too large, or that the real one lacks, and can choose the wrong order."], "values": {"mean_charges_e": {"Zr": 1.42, "Co": -1.0, "Ni": -0.84}, "mean_basin_volumes_Å3": {"Zr": 14.2, "Co": 15.4, "Ni": 15.6}}, "structure": {"cell": {"a": 8.676, "b": 4.907, "c": 7.318, "beta": 105.98}, "sites": [["Zr", "8f", 0.1475, 0.1424, 0.1508], ["Co", "8f", 0.1349, 0.3622, 0.5024], ["Ni", "4e", 0, 0.6806, 0.25]], "relaxed_in": "r²SCAN", "starting_structure": "a calculated one from the Alexandria database"}, "ground_state": {"method": "r²SCAN", "program": "our DFT code", "energy_above_hull_meV_per_atom": 143, "magnetic_order": "antiferromagnetic"}, "run_times": {"this_property": ["Our DFT code, r²SCAN single point with Bader charges (20 atoms, 288 k-points, spin-polarised): 2.1 min on 16 vCPUs (Intel Xeon)."]}}